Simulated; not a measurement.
{"kind": "the pinning of a ferroelectric domain wall by a point defect", "material": "Hf₀.₅Zr₀.₅O₂ (ordered, in planes that alternate along c)", "phase": "the polar orthorhombic phase (Pca2₁), with its long axis a, its polar and spacer layers of oxygen stacked along b, and its polar axis c. Its non-polar parent is taken as the cubic fluorite", "condition": "on its own relaxed lattice", "wall": "180° wall on (100), with the tetragonal pattern kept and the polar layers in register", "domains": "B is A under the operation (−a,b,−c) about a cation's site of the cubic fluorite. The tetragonal pattern is the oxygen columns' alternating shift along a.", "route": "As the wall moves, each oxygen stays within its own tetrahedron of cations.", "defect": "Al in place of Hf paired with a vacancy of O, with a charge of +1", "site": "at (0, 0, 0) and (0.25, −0.25, −0.25) of the non-polar parent's cell. The oxygen's site has 3 cation neighbours in A and 3 in B", "method": "Plane-wave PAW DFT at 0 K, with no applied field and no zero-point energy, in our DFT code, whose builds are named with the runs below. The main method is r²SCAN+rVV10, on whose forces the structures were relaxed. The periodic cell has 192 sites and two walls, and is 42 Å long. Its vectors are held at the clean cell's, midway through a step. The defect repeats every 7.1 Å along the wall, one to 51 Å², and every energy is for that area. A uniform background balances its charge, with no correction. Its images make a charged sheet, whose field can attract a wall that is more polarisable than a domain. One wall was put at 6 places, 2.6 Å apart. At each, the defect began on its own site, wherever the switching had carried that, and its diffusion wasn't searched. Deep in a domain the defect lies 12.5 Å or more from either wall. Each time DFT relaxed it, the learned potential PET-MAD then relaxed 11 shaken copies, and DFT tried the lowest other forms that it found, and those from the wall's other places, if any. PET-MAD also relaxed up to 24 starts each time with one nearby oxygen moved by about 1 Å. DFT tried up to three low forms from those, and any like forms from the other places, short of a hop, which lowered none of the structures. Switching carries one part of the defect along, and a wall that leaves it behind wasn't calculated. A wall's stated distance leaves out any slide or lean of under a fifth of a step. At its lowest place, the host's moves and any empty site count from a clean cell whose wall lies only about there, which can shift them by 0.1 Å or more. A climbing elastic band joins each place to the next. It began on the clean wall's path, and on another too where PET-MAD found a lower one from other orders of the moving rows. The values in r²SCAN, PBEsol, LDA and HSE06 are single points on the main method's structures, stretched to each one's own lattice, which tend to agree better than separate relaxations would. Our DFT code's energies are on a shifted 2×2×1 k-mesh, at a cutoff of 540 eV (510 in HSE06). Its search for lower electronic states was on for each of those points, which were closed shells, without spin.", "numerical_checks": "For 55 cases in AlN, GaN and ZnO, a cell of 1.5 or 2 times the area, with longer columns, changed 54 bindings by 0.012 eV on average (7% of their mean size, and 0.15 eV at most, though some under 0.04 eV rose by half or more), and one by 0.22 eV, or 46% (GaN's N vacancy with a charge of +3, which took another form in the wider cell). But the barrier through the defect, less the clean wall's, fell in 46 of the 47 that have one, on average by about 100% of its mean size, and in nine enough to change its sign. For six at HfO₂'s Pbca wall, at twice the area, they were 7% and 104%, and for a charged vacancy the second changed sign. At another of HfO₂'s (010) walls three bindings fell by 8 to 38%, most for a charged vacancy that had held the wall partway through a step. So barriers, and such bindings, hold only for the cell that is named. Other walls of fluorites, and the niobates, hadn't been compared so. In 16 cases VASP's bindings on the same structures differed by 4% on average. Three times as many shaken copies changed none of 15 defects in AlN, HfO₂ and PbTiO₃ by over 1 meV, but shakes can miss a lower form altogether. Only fluorites can have had such starts, and the method says if they did. ", "series": ["The 180° wall on (100), with the tetragonal pattern kept and the polar layers in register, moving so that each oxygen stays within its own tetrahedron of cations, in Hf₀.₅Zr₀.₅O₂ (ordered, in planes that alternate along c), on its own relaxed lattice, with a defect at (0, 0, 0) and (0.25, −0.25, −0.25) of the non-polar parent's cell, in a supercell of 192 sites, changing the defect", "The 180° wall on (100), with the tetragonal pattern kept and the polar layers in register, moving so that each oxygen stays within its own tetrahedron of cations, with Al in place of a cation paired with a vacancy of O, with a charge of +1, at (0, 0, 0) and (0.25, −0.25, −0.25) of the non-polar parent's cell, in a supercell of 192 sites, changing the crystal"], "lab_check": "No measured wall energy, barrier or binding energy was found for HfO₂ or ZrO₂, so these values are unchecked. Of the first twelve 180° walls calculated in Hf₀.₅Zr₀.₅O₂, the main method's lowest is the one that is locally Pbca, which is the one that has been imaged (PMC8814215). That is a weak test, since earlier calculations agree. A preprint's line scans find more La at two of HfO₂'s walls than in the domains (arXiv:2603.15041), and our mark, set beforehand, was that La paired with a vacancy binds by over 0.05 eV at more than half of the walls. It does so at four of the six that were calculated, one of them by only 0.07 eV, and the other two give no binding, since the vacancy hops. That too is weak, as it tests only a sign, and our rule for telling a hop was settled after those runs.", "doubts": ["A free wall's step shifts one domain by 0.6 Å against the other. The fixed cell hinders that, which favours places midway through a step.", "Some of these results are doubtful; see the notes after them."], "frame": "The wall lies in the xy plane, with the domain A above it and B below, and a step moves it upwards, so that B grows. From the non-polar parent, A's cations are shifted against its anions towards +x, and B's towards −x, and at a 90° wall both towards +z as well. A row is a line of atoms along x.", "meanings": "The binding energy is how far the lowest of the wall's places lies below the defect deep in the domain that it prefers. It's about zero or negative for a defect that repels the wall. It's counted from the named site, and another may be far lower even in a domain.", "binding_energy_eV": {"r²SCAN+rVV10": 0.47, "r²SCAN": 0.392, "PBEsol": 0.401, "LDA": 0.474, "HSE06": 0.326}, "clean_wall's_barrier_eV": {"r²SCAN+rVV10": 0.281, "r²SCAN": 0.292, "PBEsol": 0.294, "LDA": 0.293, "HSE06": 0.297}, "from_the_last_filled_level_to_the_first_empty_one_on_the_k-mesh_deep_in_A_deep_in_B_and_at_the_lowest_place_eV": {"about": "The charged sheet bends the bands across this cell, which can narrow these by 1 eV or more, and in a squat cell its images can widen them. So they're neither the crystal's gap nor a lone defect's level.", "r²SCAN+rVV10": [3.42, 3.56, 3.9], "HSE06": [4.49, 4.64, 5.0], "with_the_walls_and_no_defect": {"r²SCAN+rVV10": 4.38, "HSE06": 5.51}}, "structure_in_r²SCAN+rVV10": {"about": "The atoms within 3.9 Å of the first-named part of the defect at the lowest of the wall's places, in Å from it.", "atoms": ["Al 0.000 0.000 0.000", "O -0.974 -1.181 -1.014", "O 1.014 1.181 -0.975", "O 0.708 0.806 1.523", "O 1.538 -1.102 -0.158", "O -1.433 1.235 -0.528", "O -1.710 0.923 2.167", "Zr 2.041 2.107 0.653", "Zr 2.326 -0.195 -1.957", "O 1.098 -1.764 2.312", "Hf -0.277 2.248 -2.243", "Zr -2.773 -0.129 -1.802", "Hf -0.279 -2.804 -2.167", "O 1.502 -1.844 -2.721", "O -1.526 0.861 -3.205", "Zr -2.848 2.189 0.779", "Zr 2.215 -2.850 0.779", "O 0.996 0.886 -3.496", "Hf -0.246 2.040 3.178", "O 3.530 1.247 -0.610", "O -3.619 -1.151 -0.098"]}, "notes_on_the_results": {"doubts": ["At 2 of its places the flat wall was no minimum, and all or part of it moved with no barrier.", "The clean barrier in this cell is 11% below that of the same wall in its narrowest cell, for equal areas.", "At its lowest place the wall is partway through a step. Holding it there costs more for a larger area, so the binding depends on the defects' spacing."]}, "run_times": ["r²SCAN+rVV10 relaxation of the unit cell in our DFT code, with starts or steps proposed by the learned potential PET-MAD, and its Berry phases (12 atoms): 55 s on 8 vCPUs (AMD EPYC).", "r²SCAN+rVV10 relaxations and elastic bands of a clean wall in our DFT code, with starts or steps proposed by the learned potential PET-MAD and a rough term for long-range fields (96 atoms): 2,003 s on 16 vCPUs (AMD EPYC).", "r²SCAN+rVV10 single points in our DFT code, with a search for lower electronic states, 3 runs (96 to 192 atoms): 882 to 2,094 s each on 16 vCPUs (AMD EPYC, Intel Xeon).", "r²SCAN+rVV10 relaxations and elastic bands of the clean wall in the defect's cell, in our DFT code, with starts or steps proposed by the learned potential PET-MAD (192 atoms): 2,505 s on 32 vCPUs (AMD EPYC).", "r²SCAN+rVV10 relaxations of the defect with the wall at one place, in our DFT code, with starts or steps proposed by the learned potential PET-MAD, 8 runs (191 atoms): 374 to 1,181 s each on 16 vCPUs (AMD EPYC, Intel Xeon).", "r²SCAN+rVV10 relaxations in our DFT code, where the defect's forms at the wall's places differed, from each other's, 2 runs (191 atoms): 1,109 to 1,241 s each on 16 vCPUs (AMD EPYC).", "a search by the learned potential PET-MAD for forms of the defect with one anion moved far, and r²SCAN+rVV10 relaxations in our DFT code of any low ones, 8 runs (191 atoms): 208 to 458 s each on 16 vCPUs (AMD EPYC, Intel Xeon).", "r²SCAN+rVV10 elastic bands of one step of the wall, in our DFT code, with starts or steps proposed by the learned potential PET-MAD, 4 runs (191 atoms): 2,642 to 4,866 s each on 16 vCPUs (Intel Xeon).", "r²SCAN relaxation of the unit cell in our DFT code, with starts or steps proposed by the learned potential PET-MAD, and its Berry phases (12 atoms): 61 s on 8 vCPUs (AMD EPYC).", "r²SCAN single points in our DFT code, with a search for lower electronic states, 2 runs (191 to 192 atoms): 1,176 to 2,109 s each on 16 vCPUs (AMD EPYC).", "PBEsol relaxation of the unit cell in our DFT code, with starts or steps proposed by the learned potential PET-MAD, and its Berry phases (12 atoms): 62 s on 8 vCPUs (AMD EPYC).", "PBEsol single points in our DFT code, with a search for lower electronic states, 2 runs (191 to 192 atoms): 417 to 437 s each on 16 vCPUs (AMD EPYC, Intel Xeon).", "LDA relaxation of the unit cell in our DFT code, with starts or steps proposed by the learned potential PET-MAD, and its Berry phases (12 atoms): 55 s on 8 vCPUs (AMD EPYC).", "LDA single points in our DFT code, with a search for lower electronic states, 2 runs (191 to 192 atoms): 300 to 543 s each on 16 vCPUs (AMD EPYC, Intel Xeon).", "HSE06 relaxation of the unit cell in our DFT code, with starts or steps proposed by the learned potential PET-MAD (12 atoms): 60 s on 8 vCPUs (AMD EPYC).", "HSE06 single points in our DFT code, with a search for lower electronic states (192 atoms): 170 s on one H100.", "HSE06 single points in our DFT code, with a search for lower electronic states (191 atoms): 7,386 s on 32 vCPUs (AMD EPYC)."]}